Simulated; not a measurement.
{"formula": "Ge", "space_group": "Fd-3m", "property": "point defect", "of": {"defect": "interstitial Co"}, "method": {"name": "r²SCAN supercell at one k-point, searched from several starting structures in PBEsol, corrected for its size, and set against HSE06's band edges, with the energies of the states that are stable or nearly so from a larger supercell of 128 atoms", "program": "VASP 6.6.1, with our DFT code for the band edges and the permittivity, and pydefect 0.10.1 for the correction", "known_error": "Twenty-nine levels of Ti to Cu, nearly all in tetrahedral semiconductors, were 0.2 eV from measured ones on average, but both in gaps of over 3.5 eV were 0.8 too high; formation energies were 0.5 eV off for Schottky and Frenkel pairs, nearly all in halides, and a like calculation of neutral oxygen vacancies was 0.8 eV off; those tests had no larger supercell. This method failed a later check on impurities in Ge, which was that check's only host with a gap under 1 eV. It missed 7 of 21 measured levels, and we allowed at most a fifth. With each missed one put at a band edge, it was off by 24% of the gap on average, and a guess of mid-gap by 23%. That leaves out 9 more, which it hadn't settled or hadn't been run for."}, "notes": ["Where Co has a partly filled d or f shell, its levels are less sure, since r²SCAN misplaces such a shell.", "Only its likeliest places were calculated, so a lower one may have been missed. Only the nearest neighbours are listed, so longer bonds may be left out."], "caution": "Some of these results are doubtful; see the notes after them.", "structure": {"origin_choice": 2, "cell": {"a": 5.673}, "sites": [["Ge", "8a", 0.125, 0.125, 0.125]], "relaxed_in": "r²SCAN", "starting_structure": "a measured one from the Crystallography Open Database"}, "values": {"host_band_gap_eV": 0.77, "stable_charges": null, "transition_levels": [{"charges": "+1/0", "above_valence_band_eV": null, "below_conduction_band_eV": null}], "formation_energy_with_fermi_level_at_valence_band_top_eV": {"+1": 2.06, "0": null, "-1": 3.57}, "formation_energy_with_fermi_level_in_mid_gap_eV": null, "growth_for_these_energies": {"favours_the_defect": "most", "chemical_potentials_from_elements_at_0_K_eV": {"Co": -0.21}, "in_equilibrium_with": ["elemental Ge", "solid CoGe (structure by analogy)"]}, "unpaired_electrons": {"+1": 2, "0": 1}}, "ground_state": {"method": "r²SCAN", "program": "our DFT code", "energy_above_hull_meV_per_atom": 0, "magnetic_order": "none"}, "notes_on_the_results": {"notes": ["Charges from +3 to −3 were calculated, in a supercell of 54 atoms whose images lie 12.0 Å apart. There, at one mean-value k-point, away from Γ, VASP relaxed 26 defect structures with PBEsol, and then, with r²SCAN, the best at each charge that the defect held. A relaxation stops, often at its first step in the second functional, once it is predicted to gain under 4 meV more in the first or 8 meV in the second, and that gain is counted. One that runs out of steps may have up to 50 meV left. The size correction (after Kumagai and Oba) uses a static permittivity of 17.5. Across a direct gap of only 0.37 eV that permittivity may be too large, and so the correction too small.", "Aligned by the mean electrostatic potential, HSE06's valence-band top lies 0.12 eV below r²SCAN's, and its conduction-band bottom 0.24 eV above r²SCAN's, whose gap is 0.41 eV with the supercell's settings. Unless it is said below, a deep level stays put while those edges move, so its depth changes by that edge's shift.", "With r²SCAN, VASP also relaxed the states that are stable or nearly so in a larger supercell, of 128 atoms whose images lie 16.0 Å apart, and corrected them likewise. That changed their energies by −0.01 eV at +1 and +0.09 eV at −1. The results include those changes, while the structures and the energy of any state that wasn't run there are the first cell's. Counting from the valence-band top, the first cell alone gave (+1/0) at 0.69 eV; (0/−1) at 0.73 eV. Not all of that is settled.", "Not every state passed its checks in the larger supercell: at a charge of +2, a carrier spread further into the band's own states there; at a charge of 0, the spin lay on other atoms there, or was shared otherwise among them. So that cell gives no settled energy at a charge of +2 or 0. Any figure for those charges is only rough, and takes its change from the nearest states that passed, as −0.01 eV at +2 and +0.04 eV at 0. That leaves the list of stable charges, the formation energy in mid-gap and the level (+1/0) unsettled.", "It isn't known whether the defect can turn negative.", "At a charge of +1, with two unpaired electrons and 90% of the atoms' spin on one Co, it has 10 Ge at 2.44 to 2.91 Å. At a charge of 0, with one unpaired electron and 77% of the atoms' spin on one Co, it has 6 Ge at 2.35 to 2.41 Å.", "At a charge of −1 it or the atoms near it can rearrange, but the best such structure that was found seems to miss being stable by 0.01 eV (which isn't settled) where it comes nearest: it has 7 Ge at 2.32 to 2.51 Å.", "These energies put the crystal 1 meV per atom above its competing phases of other formulas, which is within the functional's error, so it is taken as level with them, which narrows the chemical potentials' range or fixes them. From its element at 0 K, whatever else that would form, it costs 0.21 eV less.", "This method gives each carrier all of its band edge's move from r²SCAN to HSE06, or none of it, though a carrier may really take a part. Carriers that several atoms near the defect share, or that spread widely only in the larger supercell, are given none, which may leave the calculated state too low at a charge of +3. Carriers in a wide orbital are given all of it, which raises the calculated state by 0.2 eV at a charge of +3, 0.1 eV at +2, 0.2 eV at −2 and 0.5 eV at −3, and may be too much. So the energy at a charge of +3, −2 or −3 turns on that, and isn't settled.", "These numbers aren't settled, and are only for information. The charges that came out stable are +1 and 0. With the Fermi level at the valence-band top, the formation energy came out at 3.82 eV at a charge of +3, 2.34 eV at +2, 2.79 eV at 0, 5.10 eV at −2 and 6.83 eV at −3. Counted from the valence-band top, the runs put the level (+1/0) at 0.74 eV. In mid-gap the formation energy came out at 2.44 eV.", "The remaining notes are on the crystal's structure and ground state.", "In r²SCAN, a gap as narrow as this crystal's is often half the real one, or less."]}, "run_times": {"this_property": ["Our DFT code, r²SCAN single point (2 atoms, 6×6×6 k-mesh): 4 s on 4 vCPUs (Intel Xeon).", "Our DFT code, HSE06 single point with band energies (2 atoms, 7×7×7 k-mesh, bands at 3 k-points): 10 s on 16 vCPUs (AMD EPYC).", "Our DFT code, r²SCAN single point with band energies (2 atoms, 7×7×7 k-mesh, bands at 4 k-points): 5 s on 4 vCPUs (Intel Xeon).", "Our DFT code, r²SCAN DFPT Γ-point phonons, permittivity and Born charges with their ground state (2 atoms, 9×9×9 k-mesh, further k-points of its own for the field's response): 20 s on 4 vCPUs (Intel Xeon).", "pydefect, finite-size charge corrections, 37 runs: 2 to 4 s each on 4 vCPUs, summing to 1.8 min.", "Its runs, timed or not, include those on the perfect crystal, and any on an element, but not those behind its hull of competing phases."]}}